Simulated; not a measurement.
{"material": "amorphous C₇₃H₁₄Si₁₃ at 2.051 g/cm³", "family": "covalent amorphous films", "design": {"base": "C", "second": "Si", "second_percent": 13, "third": "H", "third_percent": 14, "fourth": null, "fourth_percent": 0, "packing": 72}, "nominal_atomic_percent": {"C": 73.0, "H": 14.0, "Si": 13.0}, "method": "One cell of this glass, which learned potentials quenched from the melt and DFT then relaxed. One cell's values scatter about the glass's. Springs hindered gas molecules from forming while it was hot, and where there is Si they also hinder any O from bonding to C or H. The density is an input. So fast a quench leaves far more dangling bonds than a real film has, and the composition may really crystallise or unmix. VASP then calculated the cells in r²SCAN+rVV10 at one k-point, without spin. A cell counts as relaxed if no force is over 0.15 eV/Å. A learned potential proposes how the ions follow a strain or a field, and directions in which it slides are pinned. That can leave one cell's modulus a fifth too high. The moduli are Voigt's averages, an upper bound. Neighbours are counted within 0.4 Å of the sum of their covalent radii but not across four-membered rings, and their means are over the atoms other than hydrogen. The mean bond length averages each kind of bond's median, and leaves out bonds to hydrogen. The formation energy is from the elements' crystals and molecules, whose runs had their own cutoff and k-meshes, with no correction. The electrons' responses are plain r²SCAN's. The spectrum is of independent electrons on a finer mesh, with the empty bands raised by HSE06's shift. The index is at 633 nm, from ε∞ in a finite field, with that spectrum's dispersion. A defect's absorption can pull a cell's index below √ε∞.", "check_against_measurements": {"summary": "Against measurements on deposited films, at their measured densities, this method's mean error, and its root-mean-square error in a change, were: Young's modulus 15% high and 31% (9 cases, and 4 with no value); index 31% high and 76% (10 cases, and 7 with no value); dielectric constant κ 4% low and 23% (13 cases, and 1 with no value). Over amorphous materials of all sorts, they were 1% high and 2% for 50 bond lengths, and 1% high and 13% for 53 coordination numbers. The index did no better than predicting no change. No formation energy or thermal conductivity was compared.", "properties": {"Young's modulus": {"bar": "missed, with an error in a change of 31%, against a bar of 22% and 143% for predicting no change", "least_change_taken_as_resolved": "37%"}, "dielectric constant κ": {"bar": "missed, with an error in a change of 23%, against a bar of 15% and 40% for predicting no change", "least_change_taken_as_resolved": "27%"}, "mean bond length": {"bar": "missed, with an error in a change of 2.7% among films, against a bar of 2% and 22% for predicting no change", "least_change_taken_as_resolved": "4%"}, "mean coordination number": {"bar": "missed, with an error in a change of 13% (15% among films), against a bar of 10% and 69% for predicting no change", "least_change_taken_as_resolved": "17%"}}, "failed": {"refractive index": "an error in a change of 76%, against a bar of 3.5% and 18% for predicting no change"}}, "atoms_in_the_cell": {"C": 84, "H": 16, "Si": 15}, "density_g_per_cm3": 2.051, "youngs_modulus_gpa": 154.783, "mean_coordination": 3.273, "mean_bond_length_angstrom": 1.593, "formation_energy_ev_per_atom": 0.4, "pressure_gpa": 0.155, "bulk_modulus_gpa": 102.108, "shear_modulus_gpa": 62.045, "failures": [], "structure_from_the_learned_potential": {"cubic_cell_side_angstrom": 10.54, "positions_angstrom": {"C": [[1.581, 0.459, 1.405], [1.501, 3.329, 9.385], [2.633, 8.055, 6.468], [6.485, 0.853, 4.535], [7.998, 7.563, 8.703], [1.206, 2.598, 0.14], [5.394, 0.293, 10.419], [7.696, 1.579, 4.674], [6.296, 2.544, 1.557], [0.898, 7.2, 0.876], [9.074, 4.684, 0.303], [5.02, 10.02, 2.749], [8.901, 7.419, 7.648], [1.007, 10.516, 4.613], [5.352, 3.527, 1.81], [7.539, 2.85, 1.063], [5.677, 2.74, 7.589], [6.422, 8.656, 10.04], [2.2, 9.433, 10.002], [7.903, 6.483, 9.622], [9.975, 5.604, 8.811], [10.117, 8.9, 2.029], [2.222, 0.604, 3.972], [5.603, 4.839, 1.477], [8.72, 1.388, 3.668], [9.644, 2.421, 3.34], [3.939, 0.277, 2.018], [0.806, 2.614, 8.132], [9.275, 8.506, 6.799], [1.627, 1.736, 5.945], [7.035, 6.712, 3.211], [9.865, 10.289, 2.245], [7.786, 4.145, 0.633], [7.956, 1.954, 6.165], [7.681, 6.228, 4.321], [5.672, 0.962, 5.766], [6.042, 7.442, 0.131], [9.558, 3.586, 4.11], [0.234, 0.752, 1.932], [3.934, 8.322, 6.179], [7.155, 5.166, 5.296], [6.585, 1.572, 6.926], [5.908, 9.67, 0.322], [0.693, 8.549, 1.229], [7.75, 7.81, 2.521], [1.668, 2.73, 6.962], [10.451, 2.121, 2.165], [9.758, 6.298, 7.648], [2.935, 3.273, 8.94], [8.73, 9.786, 7.103], [6.75, 0.534, 8.113], [6.834, 6.331, 10.506], [8.675, 0.216, 2.905], [4.512, 9.268, 3.849], [0.246, 2.993, 1.112], [2.028, 5.728, 7.525], [2.028, 1.532, 0.454], [7.296, 8.761, 8.93], [5.017, 2.004, 8.74], [7.436, 10.184, 2.734], [1.545, 9.616, 0.606], [6.274, 0.155, 3.353], [5.737, 0.871, 9.107], [7.59, 9.917, 8.073], [3.797, 2.305, 9.406], [5.075, 7.879, 7.026], [2.388, 7.177, 7.623], [4.235, 0.677, 0.65], [0.57, 0.827, 5.734], [9.241, 7.799, 2.585], [2.664, 1.541, 4.917], [3.333, 1.476, 10.502], [4.708, 3.495, 6.579], [2.662, 0.41, 2.557], [10.212, 1.865, 8.223], [9.002, 5.652, 9.797], [1.651, 6.622, 10.36], [10.297, 4.349, 0.87], [7.07, 8.929, 2.175], [5.099, 7.699, 1.292], [6.729, 5.093, 0.674], [4.239, 8.944, 4.978], [5.664, 9.061, 1.691], [10.266, 7.981, 5.742]], "H": [[6.023, 8.0, 6.505], [4.939, 2.806, 4.014], [4.439, 3.259, 2.314], [4.067, 7.81, 0.94], [0.215, 10.183, 3.956], [1.702, 8.014, 3.943], [5.101, 8.477, 7.937], [5.198, 0.031, 6.058], [4.941, 6.841, 7.338], [9.505, 6.9, 2.008], [9.714, 1.836, 9.191], [7.345, 5.499, 6.329], [2.372, 3.232, 3.017], [6.365, 3.468, 8.044], [8.302, 2.091, 0.985], [6.101, 1.543, 1.873]], "Si": [[3.8, 5.969, 4.261], [1.332, 8.685, 5.221], [1.149, 5.178, 9.18], [9.446, 7.001, 4.315], [5.276, 6.324, 2.551], [3.004, 4.033, 7.269], [0.493, 6.15, 6.37], [9.543, 0.929, 6.761], [4.348, 2.193, 5.225], [5.302, 4.713, 5.286], [2.345, 7.866, 9.244], [2.195, 4.687, 3.236], [8.137, 3.537, 5.207], [0.153, 4.998, 4.314], [1.046, 5.504, 1.404]]}}, "structure_relaxed_by_dft": {"cubic_cell_side_angstrom": 10.54, "positions_angstrom": {"C": [[1.611, 0.498, 1.438], [1.503, 3.359, 9.394], [2.648, 8.08, 6.501], [6.511, 0.815, 4.582], [7.968, 7.561, 8.677], [1.211, 2.645, 0.163], [5.39, 0.302, 10.425], [7.725, 1.526, 4.713], [6.27, 2.518, 1.576], [0.899, 7.24, 0.841], [9.038, 4.666, 0.285], [5.024, 10.012, 2.762], [8.887, 7.428, 7.631], [1.025, 10.479, 4.638], [5.331, 3.518, 1.821], [7.502, 2.815, 1.045], [5.691, 2.777, 7.592], [6.405, 8.655, 10.028], [2.318, 9.442, 10.059], [7.859, 6.47, 9.579], [9.946, 5.615, 8.808], [10.107, 8.921, 1.99], [2.227, 0.579, 4.001], [5.564, 4.812, 1.408], [8.75, 1.357, 3.723], [9.668, 2.416, 3.381], [3.952, 0.281, 2.035], [0.812, 2.634, 8.15], [9.242, 8.513, 6.768], [1.579, 1.768, 5.934], [7.049, 6.691, 3.156], [9.868, 10.302, 2.242], [7.743, 4.103, 0.572], [7.946, 1.986, 6.202], [7.694, 6.241, 4.288], [5.678, 0.953, 5.803], [6.018, 7.442, 0.106], [9.556, 3.595, 4.136], [0.241, 0.77, 1.951], [3.956, 8.295, 6.198], [7.145, 5.207, 5.288], [6.58, 1.598, 6.944], [5.898, 9.674, 0.319], [0.681, 8.59, 1.183], [7.753, 7.804, 2.48], [1.639, 2.762, 6.953], [10.451, 2.139, 2.191], [9.744, 6.312, 7.637], [2.953, 3.328, 8.951], [8.704, 9.794, 7.098], [6.74, 0.56, 8.128], [6.785, 6.312, 10.453], [8.687, 0.201, 2.94], [4.486, 9.267, 3.858], [0.248, 3.02, 1.126], [2.015, 5.753, 7.499], [2.067, 1.602, 0.499], [7.278, 8.767, 8.917], [5.038, 2.062, 8.768], [7.442, 10.166, 2.763], [1.58, 9.636, 0.608], [6.282, 0.128, 3.387], [5.736, 0.902, 9.117], [7.579, 9.923, 8.071], [3.83, 2.391, 9.448], [5.107, 7.776, 6.998], [2.395, 7.219, 7.666], [4.239, 0.69, 0.656], [0.554, 0.82, 5.74], [9.245, 7.811, 2.54], [2.632, 1.559, 4.922], [3.359, 1.557, 0.006], [4.709, 3.503, 6.553], [2.673, 0.396, 2.575], [10.239, 1.836, 8.266], [8.968, 5.648, 9.781], [1.689, 6.61, 10.384], [10.262, 4.368, 0.866], [7.066, 8.93, 2.167], [5.084, 7.699, 1.289], [6.681, 5.049, 0.589], [4.259, 8.906, 4.989], [5.655, 9.058, 1.69], [10.228, 7.987, 5.71]], "H": [[6.044, 7.871, 6.444], [4.919, 2.651, 3.952], [4.437, 3.287, 2.38], [4.042, 7.806, 0.96], [0.237, 10.151, 3.971], [1.685, 7.929, 3.964], [5.195, 8.335, 7.932], [5.237, 0.009, 6.124], [4.944, 6.73, 7.292], [9.494, 6.92, 1.944], [9.733, 1.809, 9.233], [7.326, 5.563, 6.321], [2.396, 3.25, 2.97], [6.371, 3.534, 8.018], [8.275, 2.059, 0.992], [6.087, 1.526, 1.928]], "Si": [[3.802, 5.992, 4.183], [1.334, 8.658, 5.226], [1.143, 5.206, 9.168], [9.468, 6.999, 4.264], [5.293, 6.292, 2.502], [2.99, 4.046, 7.261], [0.479, 6.151, 6.358], [9.561, 0.931, 6.79], [4.342, 2.178, 5.22], [5.279, 4.77, 5.291], [2.449, 7.862, 9.293], [2.165, 4.696, 3.207], [8.145, 3.566, 5.259], [0.157, 5.012, 4.328], [1.052, 5.529, 1.351]]}}, "run_times": ["melt and quenches on learned NEPs in LAMMPS, and an anneal on PET-MAD-S 1.6, 6 runs (112 to 115 atoms): 4,520 to 7,165 s each on 4 vCPUs (AMD EPYC).", "r²SCAN+rVV10 relaxation in VASP, 5 runs (114 to 115 atoms): 371 to 737 s each on 16 vCPUs (AMD EPYC, Intel Xeon).", "a step, with no result, 3 runs: 80 to 4,694 s each on 16 vCPUs (AMD EPYC, Intel Xeon).", "r²SCAN+rVV10 elastic constants in VASP, 5 runs (114 to 115 atoms): 638 to 1,187 s each on 16 vCPUs (AMD EPYC, Intel Xeon).", "HSE06 levels in VASP, 3 runs (114 atoms): 92 to 148 s each on 16 vCPUs (AMD EPYC).", "r²SCAN optical spectrum in VASP, 3 runs (114 atoms): 269 to 451 s each on 16 vCPUs (AMD EPYC, Intel Xeon)."]}